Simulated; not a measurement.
{"formula": "Re2Te3Se", "space_group": "P-1", "property": "electric field gradients and quadrupole couplings", "method": {"name": "r²SCAN+rVV10", "program": "dft", "known_error": "In our tests on 74 crystals, 83 quadrupole couplings of various elements lay typically 10% from the measured ones, and within 25% four times in five, though small ones can be far off."}, "notes": ["The gradients are for atoms at rest. Vzz is the tensor's principal value of largest size. A coupling is the size of eQVzz/h, for the isotope's tabulated quadrupole moment Q (Stone, IAEA, INDC(NDS)-0833, 2021). A site's number counts its element's sites in the structure's order. The gradients are calculated with harder PAW data than usual, which can change the gradients at elements other than Re by about a tenth.", "Spin–orbit coupling is left out, which can move the gradients at and beside Re and Te. In our tests it moved some heavy elements' by next to nothing, and Bi's in Bi₂Se₃ by over half.", "The remaining notes are on the crystal's structure and ground state.", "Without spin–orbit coupling, a narrow gap in r²SCAN+rVV10 of a compound of Sb, Te, Hg or Tl can be too wide as well as too narrow."], "caution": "Some of these results are doubtful; see the notes after them.", "values": {"sites": {"Re1": {"Vzz_1e21_V_per_m2": -6.24, "asymmetry": 0.66, "Vzz_axis": "at 52° to its shortest bond (to Se)", "isotope": "187Re", "quadrupole_coupling_size_MHz": 293, "highest_NQR_line_MHz": 82.1}, "Re2": {"Vzz_1e21_V_per_m2": -5.2, "asymmetry": 0.78, "Vzz_axis": "at 55° to its shortest bond (to Se)", "isotope": "187Re", "quadrupole_coupling_size_MHz": 244, "highest_NQR_line_MHz": 66.8}, "Te1": {"Vzz_1e21_V_per_m2": -25.8, "asymmetry": 0.3}, "Te2": {"Vzz_1e21_V_per_m2": -23.5, "asymmetry": 0.28}, "Te3": {"Vzz_1e21_V_per_m2": -24.5, "asymmetry": 0.81}, "Se": {"Vzz_1e21_V_per_m2": -10.6, "asymmetry": 0.08}}}, "structure": {"cell": {"a": 6.949, "b": 7.117, "c": 7.159, "alpha": 75.02, "beta": 76.74, "gamma": 61.08}, "sites": [["Re", "2i", 0.0108, 0.3002, 0.0039], ["Re", "2i", 0.4207, 0.3223, 0.0109], ["Te", "2i", 0.157, 0.866, 0.1931], ["Te", "2i", 0.3535, 0.6566, 0.7348], ["Te", "2i", 0.3881, 0.1044, 0.7769], ["Se", "2i", 0.1031, 0.3916, 0.2711]], "relaxed_in": "r²SCAN+rVV10", "starting_structure": "a calculated one from the Open Quantum Materials Database"}, "ground_state": {"method": "r²SCAN+rVV10", "program": "dft", "energy_above_hull_meV_per_atom": 37, "magnetic_order": "none"}, "notes_on_the_results": {"notes": ["By Löwdin's projections, Re1's d orbitals hold 6.09 electrons, and dxy + dx²−y² − (dxz + dyz)/2 − dz² is −0.03, with z along the axis of Vzz; Re2's d orbitals hold 6.15 electrons, and dxy + dx²−y² − (dxz + dyz)/2 − dz² is −0.03, with z along the axis of Vzz. These counts move charge from anions to cations, so they compare only between sites with like neighbours, and to about 0.03 electron. A positive imbalance makes Vzz more positive, but uneven p orbitals, which aren't counted, often outweigh it.", "Where the asymmetry is near 1, Vzz's sign and axis say little."]}, "run_times": {"this_property": ["r²SCAN+rVV10 single point with electric field gradients (12 atoms, 150 k-points, 800 eV cutoff): 79 s on 16 vCPUs (Intel Xeon).", "r²SCAN+rVV10 single point (12 atoms, 150 k-points): 13 s on 16 vCPUs (AMD EPYC).", "Together these used 25 vCPU-minutes."]}}